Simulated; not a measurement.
{"formula": "Gd(OH)Se", "space_group": "P2_1/m", "property": "Bader charges", "method": {"name": "r²SCAN, with Bader's analysis of the density", "program": "our DFT code", "known_error": "In our tests on over 100 crystals, our DFT code's and VASP's mean charges of an element differed by 0.01 e in the median, and by about 0.3 e at most, in perchlorates, where our DFT code's match a calculation with all the electrons."}, "notes": ["A Bader charge is not an oxidation state: in a salt it's usually smaller, and in an alloy it also counts how the atoms share the space.", "Our own script averages the atoms' charges, and gives any maximum of the density on a bond between two like atoms of a non-metal or metalloid to those atoms.", "The remaining notes are on the crystal's structure and ground state.", "The gap in r²SCAN is typically 20 to 30% too narrow, by our tests.", "r²SCAN can choose the wrong magnetic order, or give one to a crystal that really has none."], "values": {"mean_charges_e": {"Gd": 2.04, "O": -1.34, "H": 0.59, "Se": -1.29}, "mean_basin_volumes_Å3": {"Gd": 16.3, "O": 14.9, "H": 2.6, "Se": 35.7}}, "structure": {"cell": {"a": 5.757, "b": 4.063, "c": 6.519, "beta": 114.31}, "sites": [["Gd", "2e", 0.1478, 0.25, 0.2808], ["O", "2e", 0.8297, 0.25, 0.9055], ["H", "2e", 0.6567, 0.25, 0.8959], ["Se", "2e", 0.6862, 0.25, 0.3539]], "relaxed_in": "r²SCAN", "starting_structure": "a calculated one, made by putting other elements into a structure from the Materials Project or the Crystallography Open Database and relaxing it with the learned potential PET-OMat"}, "ground_state": {"method": "r²SCAN", "program": "our DFT code", "energy_above_hull_meV_per_atom": 0, "magnetic_order": "antiferromagnetic"}, "run_times": {"this_property": ["Our DFT code, r²SCAN single point with Bader charges (16 atoms, 144 k-points, spin-polarised): 19 s on 16 vCPUs (AMD EPYC)."]}}